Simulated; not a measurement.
{"formula": "Ca2NiAsO6", "space_group": "P2_1/m", "property": "magnetic ground state among collinear orders", "method": {"name": "r²SCAN+U (U = 2.4 eV on Ni)", "program": "dft", "known_error": "On oxides and halides with a U in our tests, it told rightly whether a magnet has a net moment or is an antiferromagnet in 158 of 184, missed measured ordered moments by 0.3 μB on average, and gave an order to 10 of 11 that really have none. Its competing phases and elements may have used any of our builds. Put on one zero, their energies agreed within 0.13 meV per atom in nine of ten, but about one magnetic run in fifty ended in another state."}, "notes": ["The moments are spins alone, and a site's is that within a sphere whose radius is about 0.4 of its atom's shortest bond.", "A label such as O2 counts that element's sites, in the structure's order.", "In our tests on oxides, the gap in r²SCAN with a U missed measured ones by 0.5 eV on average, and was about as often too wide as too narrow."], "caution": "Some of these results are doubtful; see the notes after them.", "values": {"magnetic_order": "antiferromagnetic", "kind_of_order_is_decided_in_this_method": true, "net_moment_μB_per_formula_unit": 0.0, "site_moments_μB": {"Ni": [1.22, -1.22], "O2": [0.2, -0.2], "O3": [0.03, -0.03], "O4": [0.05, -0.05]}, "list_of_orders": [{"order": "the ground state's order (spins opposed in none of the Ni–Ni pairs at 3.70 Å, all at 5.29 Å and all at 5.40 Å)", "energy_meV_per_magnetic_atom": -8.0}, {"order": "spins opposed in none of the Ni–Ni pairs at 3.70 Å, none at 5.29 Å and all at 5.40 Å", "energy_meV_per_magnetic_atom": -2.7}, {"order": "spins opposed in none of the Ni–Ni pairs at 3.70 Å, all at 5.29 Å and none at 5.40 Å", "energy_meV_per_magnetic_atom": -2.0}, {"order": "parallel spins", "energy_meV_per_magnetic_atom": 0}, {"order": "spins opposed in all of the Ni–Ni pairs at 3.70 Å, all at 5.29 Å and all at 5.40 Å", "energy_meV_per_magnetic_atom": 46}]}, "structure": {"cell": {"a": 5.29, "b": 7.393, "c": 5.397, "beta": 87.91}, "sites": [["Ca", "2e", 0.0108, 0.25, 0.5564], ["Ca", "2e", 0.4919, 0.25, 0.0428], ["Ni", "2a", 0, 0, 0], ["As", "2d", 0.5, 0, 0.5], ["O", "2e", 0.5824, 0.25, 0.4826], ["O", "2e", 0.9258, 0.25, 0.9848], ["O", "4f", 0.2303, 0.0366, 0.3122], ["O", "4f", 0.3052, 0.0393, 0.7842]], "relaxed_in": "r²SCAN+U (U = 2.4 eV on Ni)", "starting_structure": "a calculated one from the Open Quantum Materials Database"}, "ground_state": {"method": "r²SCAN+U", "program": "dft", "energy_above_hull_meV_per_atom": 134}, "notes_on_the_results": {"notes": ["By their coarse meshes of k-points, the list's energies can be several meV off.", "Spins are parallel out to 3.70 Å, and opposed in all of the Ni–Ni pairs at 5.29 Å and in all at 5.40 Å. The spins form alternating (101) layers, 3.8 Å apart. The pairs that O bridges at over 140° are Ni–O–Ni at 3.70 Å (155°), all parallel.", "This is the lowest state found from 13 collinear starts. The list's distances and energies, per Ni, are from rougher runs with fewer k-points, on the structure relaxed from parallel spins. With the full k-points, and relaxed only where that promised a gain, this state lies 8.0 meV per Ni below parallel spins. Relaxing this order promised next to no gain, so its structure is the one to which the parallel start relaxed. The list leaves out further states, from +20 up.", "The electrons with a U may settle in several states, and this is the lowest that a search found in this cell."]}}